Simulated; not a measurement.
{"formula": "Ba2Sr3CaMg2Si4O16", "space_group": "Pm", "property": "infrared spectrum", "method": {"name": "r²SCAN, from the harmonic vibrations at Γ and the Born charges", "program": "dft", "known_error": "In our tests of r²SCAN on 200 measured infrared and Raman lines of 41 crystals, half of the frequencies were within 1.6% and nine in ten within 7%, soft ones worst, but no intensity was compared with a measurement."}, "notes": ["By symmetry, the optical modes are 50A′ + 31A″, seen in both Raman and infrared spectra.", "Only a few kinds of bond are examined in naming a mode's motion, so it may also stretch others.", "The lines are at their harmonic, transverse frequencies, and a negative one is imaginary. Stability away from Γ wasn't calculated. Intensities are areas, averaged over directions and for a mole of the formula as it's written. A relative one has the largest as 100. Brackets give the direction of the field that is absorbed. Only the main shares of the kinetic energy are given.", "The remaining notes are on the crystal's structure and ground state.", "The gap in r²SCAN is typically 20 to 30% too narrow, by our tests."], "caution": "Some of these results are doubtful; see the notes after them.", "values": {"infrared_active_lines": 81, "strongest_line_cm-1": null, "as_calculated_for_the_unstable_structure": {"strongest_line_cm-1": 896, "its_intensity_km_per_mol": 2430, "total_intensity_km_per_mol": 17959, "highest_polar_longitudinal_frequency_cm-1": 1081, "lines": [{"frequency_cm-1": -80, "symmetry": "A″ (∥ b)", "relative_intensity": 0, "raman_active": true, "kinetic_energy": "O 94%", "motion": "turns SiO₄ groups"}, {"frequency_cm-1": 59, "symmetry": "A″ (∥ b)", "relative_intensity": 5, "raman_active": true, "kinetic_energy": "Ca 54%, O 24%, Ba 17%"}, {"frequency_cm-1": 65, "symmetry": "A″ (∥ b)", "relative_intensity": 0, "raman_active": true, "kinetic_energy": "Ba 71%, O 17%"}, {"frequency_cm-1": 77, "symmetry": "A′ (⊥ b)", "relative_intensity": 4, "raman_active": true, "kinetic_energy": "Ba 66%, O 22%"}, {"frequency_cm-1": 78, "symmetry": "A″ (∥ b)", "relative_intensity": 12, "raman_active": true, "kinetic_energy": "Ba 58%, O 28%"}, {"frequency_cm-1": 79, "symmetry": "A′ (⊥ b)", "relative_intensity": 2, "raman_active": true, "kinetic_energy": "Ba 71%, O 17%"}, {"frequency_cm-1": 88, "symmetry": "A′ (⊥ b)", "relative_intensity": 5, "raman_active": true, "kinetic_energy": "Ba 37%, Ca 24%, O 20%"}, {"frequency_cm-1": 100, "symmetry": "A″ (∥ b)", "relative_intensity": 0, "raman_active": true, "kinetic_energy": "O 86%", "motion": "turns SiO₄ groups"}, {"frequency_cm-1": 104, "symmetry": "A″ (∥ b)", "relative_intensity": 7, "raman_active": true, "kinetic_energy": "Sr 54%, O 29%"}, {"frequency_cm-1": 116, "symmetry": "A′ (⊥ b)", "relative_intensity": 10, "raman_active": true, "kinetic_energy": "Sr 64%, Ca 17%"}, {"frequency_cm-1": 118, "symmetry": "A′ (⊥ b)", "relative_intensity": 4, "raman_active": true, "kinetic_energy": "Sr 58%, O 18%"}, {"frequency_cm-1": 121, "symmetry": "A″ (∥ b)", "relative_intensity": 0, "raman_active": true, "kinetic_energy": "Sr 73%, O 19%"}, {"frequency_cm-1": 124, "symmetry": "A′ (⊥ b)", "relative_intensity": 14, "raman_active": true, "kinetic_energy": "O 41%, Sr 35%"}, {"frequency_cm-1": 129, "symmetry": "A″ (∥ b)", "relative_intensity": 12, "raman_active": true, "kinetic_energy": "Sr 52%, O 38%"}, {"frequency_cm-1": 131, "symmetry": "A′ (⊥ b)", "relative_intensity": 4, "raman_active": true, "kinetic_energy": "Sr 60%, O 17%"}, {"frequency_cm-1": 138, "symmetry": "A″ (∥ b)", "relative_intensity": 4, "raman_active": true, "kinetic_energy": "O 55%, Sr 33%"}, {"frequency_cm-1": 139, "symmetry": "A′ (⊥ b)", "relative_intensity": 0, "raman_active": true, "kinetic_energy": "Ba 49%, Sr 32%"}, {"frequency_cm-1": 145, "symmetry": "A′ (⊥ b)", "relative_intensity": 1, "raman_active": true, "kinetic_energy": "Sr 67%, O 15%"}, {"frequency_cm-1": 147, "symmetry": "A′ (⊥ b)", "relative_intensity": 3, "raman_active": true, "kinetic_energy": "Sr 45%, Ba 44%"}, {"frequency_cm-1": 148, "symmetry": "A′ (⊥ b)", "relative_intensity": 10, "raman_active": true, "kinetic_energy": "O 52%, Sr 40%"}, {"frequency_cm-1": 148, "symmetry": "A″ (∥ b)", "relative_intensity": 14, "raman_active": true, "kinetic_energy": "O 65%, Sr 27%"}, {"frequency_cm-1": 152, "symmetry": "A″ (∥ b)", "relative_intensity": 0, "raman_active": true, "kinetic_energy": "O 87%", "motion": "turns SiO₄ groups"}, {"frequency_cm-1": 158, "symmetry": "A′ (⊥ b)", "relative_intensity": 2, "raman_active": true, "kinetic_energy": "O 31%, Ca 22%, Sr 20%"}, {"frequency_cm-1": 162, "symmetry": "A″ (∥ b)", "relative_intensity": 0, "raman_active": true, "kinetic_energy": "O 84%", "motion": "turns SiO₄ groups"}, {"frequency_cm-1": 169, "symmetry": "A′ (⊥ b)", "relative_intensity": 2, "raman_active": true, "kinetic_energy": "O 39%, Ca 34%"}, {"frequency_cm-1": 183, "symmetry": "A′ (⊥ b)", "relative_intensity": 0, "raman_active": true, "kinetic_energy": "O 73%", "motion": "turns SiO₄ groups"}, {"frequency_cm-1": 183, "symmetry": "A″ (∥ b)", "relative_intensity": 2, "raman_active": true, "kinetic_energy": "O 79%", "motion": "turns SiO₄ groups"}, {"frequency_cm-1": 193, "symmetry": "A″ (∥ b)", "relative_intensity": 0, "raman_active": true, "kinetic_energy": "O 90%", "motion": "turns SiO₄ groups"}, {"frequency_cm-1": 213, "symmetry": "A′ (⊥ b)", "relative_intensity": 45, "raman_active": true, "kinetic_energy": "O 43%, Ca 21%, Sr 17%"}, {"frequency_cm-1": 217, "symmetry": "A′ (⊥ b)", "relative_intensity": 2, "raman_active": true, "kinetic_energy": "O 82%, Si 15%"}, {"frequency_cm-1": 218, "symmetry": "A″ (∥ b)", "relative_intensity": 0, "raman_active": true, "kinetic_energy": "O 83%, Si 16%"}, {"frequency_cm-1": 227, "symmetry": "A′ (⊥ b)", "relative_intensity": 7, "raman_active": true, "kinetic_energy": "O 66%, Si 16%", "motion": "shifts SiO₄ groups"}, {"frequency_cm-1": 233, "symmetry": "A′ (⊥ b)", "relative_intensity": 2, "raman_active": true, "kinetic_energy": "O 77%"}, {"frequency_cm-1": 240, "symmetry": "A″ (∥ b)", "relative_intensity": 0, "raman_active": true, "kinetic_energy": "O 84%", "motion": "turns SiO₄ groups"}, {"frequency_cm-1": 245, "symmetry": "A′ (⊥ b)", "relative_intensity": 1, "raman_active": true, "kinetic_energy": "O 64%, Sr 15%, Si 15%", "motion": "shifts SiO₄ groups"}, {"frequency_cm-1": 253, "symmetry": "A″ (∥ b)", "relative_intensity": 0, "raman_active": true, "kinetic_energy": "O 93%", "motion": "turns SiO₄ groups"}, {"frequency_cm-1": 261, "symmetry": "A′ (⊥ b)", "relative_intensity": 0, "raman_active": true, "kinetic_energy": "O 67%, Si 18%", "motion": "shifts SiO₄ groups"}, {"frequency_cm-1": 277, "symmetry": "A′ (⊥ b)", "relative_intensity": 0, "raman_active": true, "kinetic_energy": "O 70%, Si 29%", "motion": "shifts SiO₄ groups"}, {"frequency_cm-1": 296, "symmetry": "A′ (⊥ b)", "relative_intensity": 0, "raman_active": true, "kinetic_energy": "O 64%, Si 29%", "motion": "shifts SiO₄ groups"}, {"frequency_cm-1": 318, "symmetry": "A′ (⊥ b)", "relative_intensity": 0, "raman_active": true, "kinetic_energy": "Mg 63%, O 26%"}, {"frequency_cm-1": 332, "symmetry": "A′ (⊥ b)", "relative_intensity": 14, "raman_active": true, "kinetic_energy": "Mg 55%, O 42%"}, {"frequency_cm-1": 333, "symmetry": "A″ (∥ b)", "relative_intensity": 13, "raman_active": true, "kinetic_energy": "Mg 53%, O 45%"}, {"frequency_cm-1": 337, "symmetry": "A″ (∥ b)", "relative_intensity": 15, "raman_active": true, "kinetic_energy": "Mg 60%, O 39%"}, {"frequency_cm-1": 338, "symmetry": "A′ (⊥ b)", "relative_intensity": 14, "raman_active": true, "kinetic_energy": "Mg 53%, O 45%"}, {"frequency_cm-1": 340, "symmetry": "A″ (∥ b)", "relative_intensity": 0, "raman_active": true, "kinetic_energy": "O 87%", "motion": "bends SiO₄ groups"}, {"frequency_cm-1": 369, "symmetry": "A′ (⊥ b)", "relative_intensity": 46, "raman_active": true, "kinetic_energy": "Mg 74%, O 22%", "motion": "stretches Mg–O"}, {"frequency_cm-1": 369, "symmetry": "A″ (∥ b)", "relative_intensity": 16, "raman_active": true, "kinetic_energy": "O 65%, Mg 34%", "motion": "bends SiO₄ groups"}, {"frequency_cm-1": 370, "symmetry": "A′ (⊥ b)", "relative_intensity": 23, "raman_active": true, "kinetic_energy": "O 53%, Mg 45%"}, {"frequency_cm-1": 381, "symmetry": "A″ (∥ b)", "relative_intensity": 0, "raman_active": true, "kinetic_energy": "O 96%", "motion": "bends SiO₄ groups"}, {"frequency_cm-1": 388, "symmetry": "A″ (∥ b)", "relative_intensity": 0, "raman_active": true, "kinetic_energy": "O 98%", "motion": "bends SiO₄ groups"}, {"frequency_cm-1": 388, "symmetry": "A′ (⊥ b)", "relative_intensity": 0, "raman_active": true, "kinetic_energy": "O 98%", "motion": "bends SiO₄ groups"}, {"frequency_cm-1": 399, "symmetry": "A′ (⊥ b)", "relative_intensity": 0, "raman_active": true, "kinetic_energy": "O 54%, Mg 38%"}, {"frequency_cm-1": 407, "symmetry": "A′ (⊥ b)", "relative_intensity": 0, "raman_active": true, "kinetic_energy": "O 95%", "motion": "bends SiO₄ groups"}, {"frequency_cm-1": 487, "symmetry": "A″ (∥ b)", "relative_intensity": 0, "raman_active": true, "kinetic_energy": "O 64%, Si 36%", "motion": "bends SiO₄ groups"}, {"frequency_cm-1": 505, "symmetry": "A′ (⊥ b)", "relative_intensity": 13, "raman_active": true, "kinetic_energy": "O 57%, Si 36%", "motion": "bends SiO₄ groups"}, {"frequency_cm-1": 505, "symmetry": "A″ (∥ b)", "relative_intensity": 13, "raman_active": true, "kinetic_energy": "O 57%, Si 37%", "motion": "bends SiO₄ groups"}, {"frequency_cm-1": 508, "symmetry": "A′ (⊥ b)", "relative_intensity": 2, "raman_active": true, "kinetic_energy": "O 69%, Si 30%", "motion": "bends SiO₄ groups"}, {"frequency_cm-1": 508, "symmetry": "A″ (∥ b)", "relative_intensity": 2, "raman_active": true, "kinetic_energy": "O 69%, Si 30%", "motion": "bends SiO₄ groups"}, {"frequency_cm-1": 511, "symmetry": "A′ (⊥ b)", "relative_intensity": 22, "raman_active": true, "kinetic_energy": "O 65%, Si 33%", "motion": "bends SiO₄ groups"}, {"frequency_cm-1": 522, "symmetry": "A′ (⊥ b)", "relative_intensity": 0, "raman_active": true, "kinetic_energy": "O 65%, Si 28%", "motion": "bends SiO₄ groups"}, {"frequency_cm-1": 522, "symmetry": "A″ (∥ b)", "relative_intensity": 0, "raman_active": true, "kinetic_energy": "O 62%, Si 28%", "motion": "bends SiO₄ groups"}, {"frequency_cm-1": 523, "symmetry": "A′ (⊥ b)", "relative_intensity": 0, "raman_active": true, "kinetic_energy": "O 72%, Si 26%", "motion": "bends SiO₄ groups"}, {"frequency_cm-1": 535, "symmetry": "A′ (⊥ b)", "relative_intensity": 0, "raman_active": true, "kinetic_energy": "O 72%, Si 27%", "motion": "bends SiO₄ groups"}, {"frequency_cm-1": 555, "symmetry": "A′ (⊥ b)", "relative_intensity": 0, "raman_active": true, "kinetic_energy": "O 69%, Si 21%", "motion": "bends SiO₄ groups"}, {"frequency_cm-1": 560, "symmetry": "A′ (⊥ b)", "relative_intensity": 0, "raman_active": true, "kinetic_energy": "O 78%, Si 18%", "motion": "bends SiO₄ groups"}, {"frequency_cm-1": 864, "symmetry": "A′ (⊥ b)", "relative_intensity": 4, "raman_active": true, "kinetic_energy": "O 86%", "motion": "stretches Si–O"}, {"frequency_cm-1": 868, "symmetry": "A′ (⊥ b)", "relative_intensity": 0, "raman_active": true, "kinetic_energy": "O 89%", "motion": "stretches Si–O"}, {"frequency_cm-1": 870, "symmetry": "A″ (∥ b)", "relative_intensity": 1, "raman_active": true, "kinetic_energy": "O 59%, Si 41%", "motion": "stretches Si–O antisymmetrically"}, {"frequency_cm-1": 876, "symmetry": "A″ (∥ b)", "relative_intensity": 0, "raman_active": true, "kinetic_energy": "O 59%, Si 41%", "motion": "stretches Si–O antisymmetrically"}, {"frequency_cm-1": 878, "symmetry": "A′ (⊥ b)", "relative_intensity": 2, "raman_active": true, "kinetic_energy": "O 85%", "motion": "stretches Si–O"}, {"frequency_cm-1": 883, "symmetry": "A′ (⊥ b)", "relative_intensity": 6, "raman_active": true, "kinetic_energy": "O 90%", "motion": "stretches Si–O"}, {"frequency_cm-1": 886, "symmetry": "A′ (⊥ b)", "relative_intensity": 3, "raman_active": true, "kinetic_energy": "O 95%", "motion": "stretches Si–O"}, {"frequency_cm-1": 892, "symmetry": "A″ (∥ b)", "relative_intensity": 56, "raman_active": true, "kinetic_energy": "O 60%, Si 39%", "motion": "stretches Si–O antisymmetrically"}, {"frequency_cm-1": 896, "symmetry": "A′ (⊥ b)", "relative_intensity": 100, "raman_active": true, "kinetic_energy": "O 64%, Si 36%", "motion": "stretches Si–O antisymmetrically"}, {"frequency_cm-1": 897, "symmetry": "A″ (∥ b)", "relative_intensity": 54, "raman_active": true, "kinetic_energy": "O 60%, Si 40%", "motion": "stretches Si–O antisymmetrically"}, {"frequency_cm-1": 912, "symmetry": "A′ (⊥ b)", "relative_intensity": 2, "raman_active": true, "kinetic_energy": "O 66%, Si 34%", "motion": "stretches Si–O antisymmetrically"}, {"frequency_cm-1": 961, "symmetry": "A′ (⊥ b)", "relative_intensity": 28, "raman_active": true, "kinetic_energy": "O 57%, Si 43%", "motion": "stretches Si–O antisymmetrically"}, {"frequency_cm-1": 989, "symmetry": "A′ (⊥ b)", "relative_intensity": 5, "raman_active": true, "kinetic_energy": "O 64%, Si 36%", "motion": "stretches Si–O antisymmetrically"}, {"frequency_cm-1": 1004, "symmetry": "A′ (⊥ b)", "relative_intensity": 16, "raman_active": true, "kinetic_energy": "O 57%, Si 43%", "motion": "stretches Si–O antisymmetrically"}, {"frequency_cm-1": 1006, "symmetry": "A′ (⊥ b)", "relative_intensity": 66, "raman_active": true, "kinetic_energy": "O 57%, Si 43%", "motion": "stretches Si–O antisymmetrically"}, {"frequency_cm-1": 1020, "symmetry": "A′ (⊥ b)", "relative_intensity": 21, "raman_active": true, "kinetic_energy": "O 55%, Si 45%", "motion": "stretches Si–O antisymmetrically"}]}}, "structure": {"cell": {"a": 6.969, "b": 5.479, "c": 9.485, "beta": 90}, "sites": [["Ba", "1a", 0, 0, 0], ["Ba", "1b", 0.0003, 0.5, 0.5001], ["Sr", "1a", 0.3411, 0, 0.668], ["Sr", "1a", 0.6612, 0, 0.3333], ["Sr", "1b", 0.341, 0.5, 0.1655], ["Ca", "1b", 0.6681, 0.5, 0.8341], ["Mg", "1a", 0.5004, 0, 0.9987], ["Mg", "1b", 0.5005, 0.5, 0.5017], ["Si", "1a", 0.23, 0, 0.3336], ["Si", "1a", 0.7723, 0, 0.669], ["Si", "1b", 0.2262, 0.5, 0.8332], ["Si", "1b", 0.7723, 0.5, 0.1644], ["O", "1a", 0.0004, 0, 0.3333], ["O", "1a", 0.0016, 0, 0.6675], ["O", "1a", 0.3249, 0, 0.1752], ["O", "1a", 0.6782, 0, 0.8271], ["O", "1b", 0.0016, 0.5, 0.1659], ["O", "1b", 0.3205, 0.5, 0.6749], ["O", "1b", 0.6776, 0.5, 0.3234], ["O", "1b", 0.9941, 0.5, 0.8336], ["O", "2c", 0.3216, 0.2628, 0.9121], ["O", "2c", 0.3242, 0.2375, 0.413], ["O", "2c", 0.6777, 0.2395, 0.5912], ["O", "2c", 0.6781, 0.2641, 0.0836]], "relaxed_in": "r²SCAN", "starting_structure": "a calculated one from the Alexandria database"}, "ground_state": {"method": "r²SCAN", "program": "dft", "energy_above_hull_meV_per_atom": 7, "magnetic_order": "none"}, "notes_on_the_results": {"notes": ["No line or strength counts as a value, since the structure is unstable.", "The Born charges, as means over directions and each element's atoms, are 2.70 for Ba, 2.54 for Sr, 2.55 for Ca, 2.24 for Mg, 2.88 for Si and −1.98 for O. A line's dipole needn't follow from the mean Born charges, since their principal values run from −2.70 to −1.56 for O.", "An imaginary frequency means that in r²SCAN the crystal would distort along that vibration. Moving the atoms along the vibration at 80i cm⁻¹ would lower the space group to P1."]}, "run_times": {"this_property": ["r²SCAN DFPT Γ-point phonons, permittivity and Born charges with their ground state (28 atoms, 32 k-points, further k-points of its own for the field's response): 2.1 min on 16 vCPUs (Intel Xeon)."]}}